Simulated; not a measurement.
{"formula": "Zn4SeS3", "space_group": "P-43m", "property": "point defect", "of": {"defect": "F on S's site"}, "method": {"name": "r²SCAN supercell at one k-point, searched from several starting structures in PBEsol, corrected for its size, and set against HSE06's band edges, with the energies of the states that are stable or nearly so from a larger supercell of 96 atoms", "program": "VASP 6.6.1, with our DFT code for the band edges and the permittivity, and pydefect 0.10.1 for the correction", "known_error": "Twenty donors' levels were 0.15 eV from measured ones on average, but the seven deeper than 0.1 eV were 0.4 off and the worst 1.4; formation energies were 0.5 eV off for Schottky and Frenkel pairs, nearly all in halides, and a like calculation of neutral oxygen vacancies was 0.8 eV off; those tests had no larger supercell."}, "notes": ["Charges from +1 to −1 were calculated, in a supercell of 48 atoms whose images lie 9.5 Å apart. There, at one mean-value k-point, away from Γ, VASP relaxed eight defect structures with PBEsol, and then, with r²SCAN, the best at each charge that the defect held. A relaxation stops, often at its first step in the second functional, once it is predicted to gain under 4 meV more in the first or 8 meV in the second, and that gain is counted. One that runs out of steps may have up to 50 meV left. The size correction (after Kumagai and Oba) uses a static permittivity of 8.8.", "The remaining notes are on the crystal's structure and ground state.", "The gap in r²SCAN is typically 20 to 30% too narrow, by our tests."], "caution": "Some of these results are doubtful; see the notes after them.", "structure": {"cell": {"a": 5.459}, "sites": [["Zn", "4e", 0.2563, 0.2563, 0.2563], ["Se", "1a", 0, 0, 0], ["S", "3c", 0, 0.5, 0.5]], "relaxed_in": "r²SCAN", "starting_structure": "an ordered model of a disordered alloy, made by putting other elements into a structure from the Materials Project or the Crystallography Open Database and relaxing it with the learned potential PET-OMat"}, "values": {"host_band_gap_eV": 3.03, "stable_charges": [1, -1], "transition_levels": [{"charges": "+1/-1", "above_valence_band_eV": 2.22, "below_conduction_band_eV": 0.81}], "formation_energy_with_fermi_level_at_valence_band_top_eV": {"+1": -0.62, "-1": 3.83}, "formation_energy_with_fermi_level_in_mid_gap_eV": 0.89, "growth_for_these_energies": {"favours_the_defect": "most", "chemical_potentials_from_elements_at_0_K_eV": {"F": -3.89, "S": -1.96}, "in_equilibrium_with": ["the phases into which the crystal would decompose, in its place", "elemental Zn", "solid ZnSe from the Materials Project", "solid ZnF₂ from the Materials Project"]}}, "ground_state": {"method": "r²SCAN", "program": "our DFT code", "energy_above_hull_meV_per_atom": 8, "magnetic_order": "none"}, "notes_on_the_results": {"notes": ["Aligned by the mean electrostatic potential, HSE06's valence-band top lies 0.42 eV below r²SCAN's, and its conduction-band bottom 0.20 eV above r²SCAN's, whose gap is 2.41 eV with the supercell's settings. Unless it is said below, a deep level stays put while those edges move, so its depth changes by that edge's shift.", "With r²SCAN, VASP also relaxed the states that are stable or nearly so in a larger supercell, of 96 atoms whose images lie 13.4 Å apart, and corrected them likewise. That changed their energies by 0.00 eV at +1, 0.00 eV at 0, −0.02 eV at 0 with the electron trapped and −0.02 eV at −1. The results include those changes, while the structures, the relaxation that follows a capture and any other state's energy are the first cell's. Counting from the valence-band top, the first cell alone gave (+1/−1) at 2.23 eV.", "The level (+1/−1) takes more than one electron at once (negative U), and there the charge 0 lies 0.21 eV higher with its electron self-trapped (and its self-interaction taken out).", "At a charge of +1, it has 2 Zn at 2.01 Å, where S had 4 Zn at 2.34 Å, and lies 0.6 Å off the site. At a charge of −1, it has 2 Zn at 1.97 Å, where S had 4 Zn at 2.34 Å, and lies 1.2 Å off the site.", "These energies put the crystal 8 meV per atom above its competing phases of other formulas, which is within the functional's error, so it is taken as level with them, which narrows the chemical potentials' range or fixes them.", "The following capture's numbers are only for information, and aren't settled, since one of its two states is never stable. At a charge of 0 the defect can capture a hole from the valence-band top, which frees 2.43 eV. The atoms then move, by 9.8 amu^½ Å in mass-weighted distance, and give 1.45 eV to phonons, so the emission peaks at 0.98 eV. Of that relaxation, 0.13 eV is the correction for the cell's size, mostly for the ions' polarisation beyond it. The motion and its forces are only those within the cell. By the forces that set off that motion, the phonons' mean energy is 19 meV, and so the Huang–Rhys factor is 77. That makes the band 0.39 eV wide at half its height in the cold, and 0.66 eV at 300 K. The two states' parabolas cross 0.16 eV up, which is the classical barrier to capture without light. Any error in HSE06's gap passes into these energies. This capture is at the level (+1/0), 2.43 eV above the valence-band top and 0.60 eV below the conduction-band bottom. That isn't among the levels above, since the state at a charge of 0 misses being stable by 0.21 eV where it comes nearest. In that state the electron traps itself. It is shared by two Zn, which close from 4.55 to 3.05 Å and hold 22% of its orbital each.", "With the Fermi level at the valence-band top, the formation energy is 1.81 eV at a charge of 0. By these runs that charge is never stable.", "F₂ is taken as no richer than at 1000 K and 1 bar, and all else is at 0 K. With the Fermi level less than 0.62 eV above the valence-band top its energy is below zero, so it would form until it had pushed the Fermi level back.", "Only the nearest neighbours are listed, so longer bonds may be left out. HSE06 often makes so wide a gap too narrow, by a few tenths of an eV or, in the widest, by over 2 eV, so levels may lie further from one edge or both than is given, and one just inside the true gap may be missed. The edges' error also passes into the formation energies of charged states, and of those with a shallow or localised carrier."]}, "run_times": {"this_property": ["Our DFT code, r²SCAN single point (8 atoms, 54 k-points): 4 s on 4 vCPUs (AMD EPYC).", "Our DFT code, HSE06 single point with band energies (8 atoms, 54 k-points, bands at 1 k-point): 17 s on 16 vCPUs (AMD EPYC).", "Our DFT code, r²SCAN single point with band energies (8 atoms, 108 k-points, bands at 4 k-points): 7 s on 4 vCPUs (AMD EPYC).", "Our DFT code, r²SCAN DFPT Γ-point phonons, permittivity and Born charges with their ground state (8 atoms, 5×5×5 k-mesh, 5×5×5 k-mesh for the density and further k-points of its own for the field's response): 19 s on 16 vCPUs (AMD EPYC).", "pydefect, finite-size charge corrections, 15 runs: 2 to 3 s each on 4 vCPUs (AMD EPYC), summing to 37 s.", "Its runs, timed or not, include those on the perfect crystal, and any on an element, but not those behind its hull of competing phases."]}}